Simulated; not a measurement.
{"property": "binding energies and charge levels of a defect pair", "host": "4H-SiC", "formula": "SiC", "space_group": "P6_3mc", "defect": "B on a site of Si next to P on a site of C", "symbol": "B_Si–P_C", "method": "The defects' values and the gaps are calculated by DFT, and not measured. The main ones are the hybrid HSE06's, with r²SCAN's beside them where those were obtained. The program is the DFT code, a plane-wave PAW code, at 420 eV, with one mean-value k-point in each supercell. In every functional the cell is held at r²SCAN's lattice, and the host's sites and the distances between them are r²SCAN's. At each charge r²SCAN relaxed many starts in the small cell (sites, bonds made or broken, spins and random moves), and the best of those in the main cell. HSE06 then relaxed the best few at the charges that might be stable, with further starts where a carrier might settle on one atom. In the main cell the lowest states' energies add r²SCAN's change from that k-point to a 2×2×2 mesh. Charged cells have Kumagai and Oba's correction (Phys. Rev. B 89, 195205), by our own code, with the static permittivity. Band edges are the perfect crystal's in the same functional, a hybrid's from a coarse mesh plus r²SCAN's change to a fine one, and they aren't shifted to the measured gap. As a check of the size, r²SCAN's lowest structures were relaxed again in the large cell. There is no spin–orbit coupling, dispersion term or vibrational energy. Each run's spin is collinear and fixed. Open shells with no net spin were tried only on dangling bonds in a covalent crystal, or where some moments had turned over by themselves. Holes on separate anions were mostly tried only with parallel spins, so their net spin is undecided.", "known_error": "Against 60 measured levels of pairs, most of them in Si and none a deep one in an oxide, this method's HSE06 missed by 0.09 eV on average and by at most 0.42, so close levels or spins may be in the wrong order, and 14 of the 60 came out metastable or at or beyond a band's edge. Against 18 measured binding energies HSE06 missed by 0.21 eV on average and by at most 0.74, nearly always binding too strongly. Other functionals' values weren't checked against measurements. Levels in wide-gap oxides and nitrides are probably less sure, since they move with the share of exact exchange. The large cell moved about 95% of r²SCAN's levels and bindings by 0.09 eV or less, though it tends to move a layered host's further. Searching 61 defects again, with three times the random moves, found a lower state in HSE06 for 5 of them, by 0.2 to 0.5 eV, and at 7 of 183 stable charges.", "definitions": "The two parts are nearest neighbours of their kinds of site, and an interstitial lies beside its partner or on an atom beside it. A binding energy is the separate parts' energy less the pair's, so it's positive where they attract. At a fixed charge the parts share it in the cheapest way that their counted states allow, which may leave a hole (h⁺) or an electron (e⁻) to the crystal. At a given Fermi level each has its own stable charge, and electrons come and go at that level. A neutral defect is the lowest of its neutral state and its charged ones with their carriers given to the crystal, at the band's edge or self-trapped. Each charge has the lowest sites, shape and spin that were found for it, so a level may join states on unlike sites. Levels are thermodynamic. Stable charges, structures and unlabelled values are HSE06's. A level at or just beyond an edge is of a localised state, and may lie inside the real gap, above all where HSE06's is too narrow. Another functional's values are for the same charges, from its own valence band, and may lie outside its own gap. They're left out where no such state was obtained in it, or its lowest isn't counted. A state isn't counted if a carrier has over 30% of its weight spread on the far half of the atoms, so shallow, hydrogen-like levels are missing, and such a donor or acceptor shows as charged across the gap. Nor is one in which the host breaks down at an extreme charge, by joining its anions with more holes than the parts bring or by further atoms leaving their sites, though most that have a milder charge's shape do count, as do most pairs with v_O at +2. Such states weren't searched in full. A state's energy is its cell's less the perfect cell's, with its electrons exchanged at the valence band's top and no reservoir for its atoms. Its nearest atoms are in Å from its middle. An atom's moment is the spin in its share of the cell, which can be a neighbour's dangling bond's. A small v is a vacancy.", "notes_with_values_in_HSE06_unless_they_name_another_method": ["Some of these results are doubtful; see the notes after them."], "band_gap_eV": {"HSE06": 3.14, "r2SCAN": 2.6}, "binding_energies": {"at_fixed_charge": [{"reaction": "B_Si(-1) + P_C(+1) → B_Si–P_C(0)", "binding_eV": {"HSE06": 1.65, "r2SCAN": 1.64, "r2SCAN_in_the_large_cell": 1.59}}], "by_fermi_level_in_HSE06": [{"fermi_level": "the valence band's top", "reaction": "B_Si(0) + P_C(+1) + e⁻ → B_Si–P_C(0)", "binding_eV": {"HSE06": 1.36}}, {"fermi_level": "mid-gap", "reaction": "B_Si(-1) + P_C(+1) → B_Si–P_C(0)", "binding_eV": {"HSE06": 1.65}}, {"fermi_level": "the conduction band's bottom", "reaction": "B_Si(-1) + P_C(+1) → B_Si–P_C(0)", "binding_eV": {"HSE06": 1.65}}], "between_neutral_defects_in_HSE06": {"binding_eV": {"HSE06": 4.5}, "with_their_carriers_in_the_crystal": ["P_C(+1)"]}, "further_apart_in_r2SCAN": {"charge": 0, "about": "Some pairings beyond nearest neighbours, on the nearest pair's kinds of site, each relaxed once at its spin, with no search. A negative energy means that it's bound more strongly.", "pairings": [{"sites_apart_Å": 3.61, "energy_above_the_nearest_pair_eV": {"r2SCAN": 1.29}}]}}, "stable_charges_in_HSE06": [0], "charge_transition_levels": [], "levels_at_or_just_beyond_an_edge_in_HSE06": [{"transition": "(+1/0)", "above_valence_band_eV": {"HSE06": -0.04, "r2SCAN": -0.17}, "below_conduction_band_in_HSE06_eV": 3.18}], "parts_alone": {"B_Si": {"stable_charges_in_HSE06": [0, -1], "charge_transition_levels": [{"transition": "(0/-1)", "above_valence_band_eV": {"HSE06": 0.29}, "below_conduction_band_in_HSE06_eV": 2.85}], "levels_at_or_just_beyond_an_edge_in_HSE06": [{"transition": "(+1/0)", "above_valence_band_eV": {"HSE06": -0.08}, "below_conduction_band_in_HSE06_eV": 3.22}]}, "P_C": {"stable_charges_in_HSE06": [1], "charge_transition_levels": []}}, "states": [{"method": "HSE06, with r²SCAN's change to the finer mesh in its energy", "charge": 2, "stable_for_fermi_levels_eV": null, "net_spin_μB": 0, "structure": "One B lies 0.36 Å from a 4-fold site of Si, with 3 C at 1.66 to 1.70 Å and 1 P at 2.03 Å. One P lies on a 4-fold site of C, with 1 B at 2.03 Å, 3 Si at 2.17 to 2.19 Å and 1 C at 2.78 Å. Those two atoms are 2.03 Å apart.", "energy_eV": {"HSE06": -22.622}, "of_which_Kumagai_Oba_correction_eV": 0.547}, {"method": "HSE06, with r²SCAN's change to the finer mesh in its energy", "charge": 1, "stable_for_fermi_levels_eV": null, "net_spin_μB": 1, "structure": "One B lies 0.33 Å from a 4-fold site of Si, with 3 C at 1.68 to 1.70 Å and 1 P at 2.00 Å. One P lies on a 4-fold site of C, with 1 B at 2.00 Å, 3 Si at 2.17 to 2.18 Å and 1 C at 2.81 Å. Those two atoms are 2.00 Å apart. Its largest moments, in μB, are 0.17 on P and 0.12 on C.", "energy_eV": {"HSE06": -23.012}, "of_which_Kumagai_Oba_correction_eV": 0.152}, {"method": "HSE06, with r²SCAN's change to the finer mesh in its energy", "charge": 0, "stable_for_fermi_levels_eV": [0.0, 3.14], "net_spin_μB": 0, "structure": "One B lies on a 4-fold site of Si, with 3 C at 1.72 Å and 1 P at 1.94 Å. One P lies on a 4-fold site of C, with 1 B at 1.94 Å and 3 Si at 2.16 to 2.17 Å. Those two atoms are 1.94 Å apart.", "energy_eV": {"HSE06": -23.047}, "of_which_Kumagai_Oba_correction_eV": 0, "nearest_atoms": ["B 0.79 -0.46 0.33", "P -0.79 0.46 -0.33", "C 0.62 -2.03 -0.34", "C 2.07 0.48 -0.34", "C 0.62 -0.36 2.04", "Si -0.95 2.52 0.30", "Si -2.65 -0.44 0.30", "Si -0.94 0.54 -2.49"], "next_state_found": {"method": "HSE06, with r²SCAN's change to the finer mesh in its energy", "higher_by_eV": {"HSE06": 0.02}, "net_spin_μB": 0, "structure": "One B lies on a 4-fold site of Si, with 3 C at 1.72 to 1.74 Å and 1 P at 1.95 Å. One P lies on a 4-fold site of C, with 1 B at 1.95 Å and 3 Si at 2.16 Å. Those two atoms are 1.95 Å apart."}}], "search": {"charges_tried": [-2, -1, 0, 1, 2, 3, 4], "r2SCAN_relaxations_in_the_small_cell": 357, "r2SCAN_relaxations_in_the_main_cell": 23, "HSE06_relaxations": 7}, "host_crystal": {"lattice": "relaxed in r²SCAN", "primitive_cell_Å": ["3.0775 0.0000 0.0000", "-1.5388 2.6652 0.0000", "0.0000 0.0000 10.0765"], "atoms_Å": ["Si 0.0000 0.0000 10.0762", "Si 0.0000 0.0000 5.0380", "Si 0.0000 1.7768 2.5194", "Si 1.5388 0.8884 7.5577", "C 0.0000 0.0000 1.8885", "C 0.0000 0.0000 6.9268", "C 0.0000 1.7768 4.4143", "C 1.5388 0.8884 9.4526"], "static_permittivity_in_r2SCAN_xx_yy_zz": [9.7, 9.7, 10.4], "supercells": {"small": {"atoms": 96, "nearest_image_Å": 10.7}, "main": {"atoms": 160, "nearest_image_Å": 12.3, "matrix": [[0, 4, 0], [2, -1, -1], [-5, -2, 0]], "k_point": [0.188, 0.145, 0.25]}, "large": {"atoms": 320, "nearest_image_Å": 15.9}}}, "notes_on_the_results": {"notes_with_values_in_HSE06_unless_they_name_another_method": ["B_Si–P_C(+1) is metastable: in r²SCAN the same atoms are 0.55 eV lower as another defect, which isn't counted and wasn't itself searched. There: One B lies on a 4-fold site of C, with 1 P at 1.86 Å and 3 Si at 1.96 to 1.99 Å. One P lies on a 4-fold site of Si, with 3 C at 1.83 Å and 1 B at 1.86 Å. Those two atoms are 1.86 Å apart. Its largest moments, in μB, are 0.25 on B.", "B_Si–P_C(0) is metastable: in r²SCAN the same atoms are 0.45 eV lower as another defect, which isn't counted and wasn't itself searched. There: One B lies on a 4-fold site of C, with 1 P at 1.84 Å and 3 Si at 1.94 to 1.95 Å. One P lies on a 4-fold site of Si, with 3 C at 1.83 to 1.84 Å and 1 B at 1.84 Å. Those two atoms are 1.84 Å apart."]}, "run_times": ["search of many r²SCAN relaxations, four at a time, in the small cell, 11 runs (96 atoms): 407 to 1,276 s each on 16 vCPUs (AMD EPYC).", "r²SCAN relaxation, in the main cell, 25 runs: 26 to 80 s each on 8 vCPUs (AMD EPYC, Intel Xeon).", "HSE06 band edges, in the primitive cell (8 atoms): 8 s on 32 vCPUs (AMD EPYC).", "r²SCAN band edges, in the primitive cell, 2 runs (8 atoms): 6 to 10 s each on 32 vCPUs (AMD EPYC).", "HSE06 relaxation, in the main cell, 8 runs: 5 to 11 s each on one H100.", "r²SCAN single point, in the main cell on 2×2×2 k-points, 17 runs: 28 to 98 s each on 16 vCPUs (AMD EPYC, Intel Xeon).", "r²SCAN single point, in the main cell, 7 runs: 15 to 33 s each on 8 vCPUs (AMD EPYC).", "r²SCAN relaxation, in the large cell: 31 s on 32 vCPUs (AMD EPYC).", "r²SCAN relaxation, in the large cell, 2 runs: 4 to 6 s each on one H100."]}